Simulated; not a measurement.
{"formula": "C7H3N3O4", "space_group": "Pbcn", "property": "orbital make-up of the electronic states", "method": {"name": "r²SCAN+rVV10, with Löwdin's projections of the states", "program": "our DFT code", "known_error": "In our tests on 61 crystals, our DFT code and VASP agreed within 0.05 eV on a centre and 1 point on a share nine times in ten, but another choice of orbitals often changes a share by 10 to 60% of itself, and typically moves a centre by 0.1 eV, or by 0.3 for an early metal's d and 0.7 for a metal's p."}, "notes": ["Our DFT code projects the states on free atoms' orbitals, made orthogonal by Löwdin's method, and our own script averages over energy, so counts and shares are approximate.", "A shell's centre is the mean energy of the middle 80% of its filled states, over all its element's atoms, and its marks are the means around their 10% and 90% points. Its count includes its share of the bonds, so a formally empty shell has one too.", "What a shell has below the lowest energy that is counted, as in the 2s bands of N, O and F, is left out, so its count can be short.", "Energies are from the valence-band top, and states are counted down to −12 eV. A shell may have gaps between its marks, so its centre is a mean and needn't be a level. Weight in a distant band can pull a mark far out, and the centre too.", "The shares of the highest filled and the lowest empty state are means over any states that are degenerate with them. Those within 0.3 eV can differ, since a flatter band nearby can outweigh that state.", "The rest of the states lies in shells that aren't named, such as most elements' outer s, or in no orbital, as between the atoms.", "The remaining notes are on the crystal's structure and ground state.", "In a crystal of molecules, the gap in r²SCAN+rVV10 was typically 35 to 45% narrower than by G₀W₀ in our tests."], "structure": {"cell": {"a": 12.772, "b": 8.985, "c": 6.173}, "sites": [["C", "4c", 0, 0.0244, 0.25], ["C", "4c", 0, 0.5518, 0.25], ["C", "4c", 0, 0.8663, 0.25], ["C", "8d", 0.0916, 0.2168, 0.7191], ["C", "8d", 0.0931, 0.3707, 0.7237], ["H", "4c", 0, 0.4312, 0.25], ["H", "8d", 0.1668, 0.4277, 0.6991], ["O", "8d", 0.1864, 0.025, 0.5693], ["O", "8d", 0.2288, 0.2999, 0.2352], ["N", "4c", 0, 0.153, 0.25], ["N", "8d", 0.1905, 0.1415, 0.6721]], "relaxed_in": "r²SCAN+rVV10", "starting_structure": "a measured one from the Crystallography Open Database"}, "values": {"filled_shells": {"C 2p": {"electrons_per_atom": 2.6, "centre_eV": -4.63, "lower_mark_eV": -9.3, "upper_mark_eV": -1.0}, "H 1s": {"electrons_per_atom": 0.7, "centre_eV": -5.32, "lower_mark_eV": -9.3, "upper_mark_eV": -3.5}, "O 2p": {"electrons_per_atom": 4.3, "centre_eV": -3.24, "lower_mark_eV": -8.0, "upper_mark_eV": -0.9}, "N 2p": {"electrons_per_atom": 2.4, "centre_eV": -5.16, "lower_mark_eV": -8.2, "upper_mark_eV": -1.8}}, "shares_within_0.3_eV_of_the_valence_band_top_percent": {"C 2p": 77, "N 2p": 16, "O 2p": 6, "the rest": 1}, "shares_within_0.3_eV_of_the_conduction_band_bottom_percent": {"O 2p": 39, "C 2p": 31, "N 2p": 28, "the rest": 2}, "shares_of_the_highest_filled_state_percent": {"C 2p": 78, "N 2p": 17, "O 2p": 5}, "shares_of_the_lowest_empty_state_percent": {"O 2p": 34, "N 2p": 33, "C 2p": 31, "the rest": 3}}, "ground_state": {"method": "r²SCAN+rVV10", "program": "our DFT code", "energy_above_hull_meV_per_atom": 638, "magnetic_order": "none"}, "notes_on_the_results": {"notes": ["The remaining notes are on the crystal's structure and ground state.", "Its volume ends 8% smaller than in the measured structure from which it began. The calculation leaves out thermal and zero-point expansion."]}, "run_times": {"this_property": ["Our DFT code, r²SCAN+rVV10 single point with density of states (68 atoms, 36 k-points, 315-point k-mesh for the density of states): 3.0 min on 16 vCPUs (Intel Xeon)."]}}